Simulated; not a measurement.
{"formula": "YSc4In5", "space_group": "P4/mmm", "property": "magnetic moments under pressure", "method": {"name": "r²SCAN, from cells of slightly less and more volume with the shape and atoms relaxed, at 0 K", "program": "dft", "known_error": "In our tests of r²SCAN on three strongly magnetic metals, the net moment's fall with pressure was within 12% of the measured one in two of them, but three times too small in YFe₂, and in 29 crystals whose d ln m/d ln V was 1 or more, another meta-GGA found no magnetic order in half, and typically differed by a factor of two in the rest."}, "notes": ["The remaining notes are on the crystal's structure and ground state.", "r²SCAN can give a metal moments that are too large, or that the real one lacks, and can choose the wrong order."], "caution": "The crystal's structure or ground state is in some doubt; see the notes after the results.", "structure": {"cell": {"a": 3.261, "c": 21.684}, "sites": [["Y", "1a", 0, 0, 0], ["Sc", "2g", 0, 0, 0.2055], ["Sc", "2g", 0, 0, 0.4018], ["In", "1d", 0.5, 0.5, 0.5], ["In", "2h", 0.5, 0.5, 0.1077], ["In", "2h", 0.5, 0.5, 0.3036]], "relaxed_in": "r²SCAN", "starting_structure": "a calculated one from the Alexandria database"}, "values": {"log_moment_slope_with_log_volume": 0.25, "hydrostatic_bulk_modulus_GPa": 68.1}, "ground_state": {"method": "r²SCAN", "program": "dft", "energy_above_hull_meV_per_atom": 15, "magnetic_order": "antiferromagnetic", "kind_of_order_is_decided_in_this_method": false}, "notes_on_the_results": {"notes": ["With 2% less and more volume (steps of 0.02 in ln V), and the shape and atoms relaxed, in the same magnetic order, the pressure changes by +1.42 and −1.31 GPa, which is a bulk modulus of 68.1 GPa. Each 1% of volume changes a by 0.40% and c by 0.21%.", "The integral of the spin density's size, which is 0.27 μB per atom, changes by −0.48% when squeezed and by +0.51% when stretched, so d ln m/d ln V is 0.25.", "The remaining notes are on the crystal's structure and ground state.", "The magnetic order is undecided, since the lowest states are too close to rank with confidence."]}, "run_times": {"this_property": ["r²SCAN relaxation in a fixed cell, 7 runs (20 atoms, 242 k-points, spin-polarised): from 25 s (1 step) to 63 s (3 steps) on 16 vCPUs (AMD EPYC), summing to 4.7 min."]}}